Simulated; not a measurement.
{"material": "YMgTl", "space_group": "P-62m (189)", "method": "Plane-wave PAW DFT in our DFT code, on a perfect, fully ordered crystal, which may really be disordered, or stable only at another pressure or temperature. The main method, r²SCAN, relaxed it at 0 K within its space group, and searched its primitive cell for a lower electronic or magnetic state. Its Fermi surface is in r²SCAN, PBEsol, LAK (the meta-GGA of Lebeda, Aschebrock and Kümmel), HSE06 and r²SCAN with spin–orbit coupling, all from that structure and any moments, with no further search. Spin–orbit coupling is left out unless it's named. The interpolated bands were cut into sheets at a row of energies, for a thermal mean at 295 K, and Chambers's formula was summed over the electrons' semiclassical orbits on them, without magnetic breakdown. Except in any section on phonons, the scattering isn't calculated. Every state is assumed to have either the same mean free path λ or the same relaxation time, whose size then cancels from the weak-field Hall coefficient.", "definitions": "The Hall tensor R is that of E = (R B) × J, and is negative for electrons. Its mean is a third of its trace. The Hall density is 1/|eR|, from that mean, and counts the carriers only for a single round pocket. ρλ is the resistivity times an equal path, and its mean is that of the mean conductivity. The Hall mobility is the size of the mean R over the mean resistivity, so in an anisotropic metal it mixes directions. It's left out where the anisotropy is extreme, or puts it above the mobility for every choice of axes. The ballistic conductance is per area of the named plane. x lies along a, y in the plane of a and b, and z at right angles to both.", "tests": "Our tests, as shares of a Hall tensor's largest component (or of 0.5e-10 m³/C, if that is more), for assumed scattering: in the main method, finer meshes and sheets moved about 4,000 metals' tensors at 0 K by a median 0.3%, about one in 100 by over 10%, and the worst by 56%. Our own sum over the triangles stands in for the orbits where the usual sheets failed, where ρλ differs over tenfold between directions, or where the tensors at 0 and 295 K lie very far apart. In PBEsol, VASP with BoltzTraP2 repeated 131 cells of up to 8 atoms within a median 2.5% for equal paths and 5% for equal times, though a tenth were over about 20% off, and the worst 73%. The finer settings moved the mean transverse magnetoresistance at 100 T nm by a median 0.3% of itself and up to 20%, where it's over 0.001%. HSE06's k-mesh is twice as coarse as the others', and neither it nor the phonons' meshes were tested.", "lab_check": "Our Hall coefficients missed their lab check, which was fixed beforehand for equal paths. In 15 nonmagnetic compounds at room temperature, two of them silicides and none an aluminide, the main method's differed from the measured ones by a median 59%, with one sign wrong, and 5 of 14 elements' signs were wrong too. For equal times the compounds' differed by 57%, with no sign wrong. With the phonons' own scattering they differed by 39%, with no sign wrong, in the 14 that gave a value. Most of the measurements are of films or were read off figures, and three doubtful ones were left out. Other studies of three of our worst misses, which we looked for only afterwards, differ from those used by up to tenfold and lie nearer to ours, so these figures may overstate our errors up to twofold.", "series": ["Crystals in P-62m with 3 Mg, 3 Y and 1+2 X in the primitive cell: Hall coefficients"], "doubts": ["Some of these results are doubtful; see the notes after them."], "with_the_phonons'_scattering": "Its phonons weren't calculated, so its stability is unchecked too.", "Hall_coefficient_at_295_K_for_assumed_scattering_1e-10_m3_C": {"r²SCAN": {"equal_mean_free_paths": {"field along a": -72.5, "field along c": 125.0, "mean": -6.51}, "equal_relaxation_times": {"field along a": -31.8, "field along c": 290.0, "mean": 75.6}}, "PBEsol": {"equal_mean_free_paths": {"field along a": -68.4, "field along c": 57.4, "mean": -26.4}, "equal_relaxation_times": {"field along a": -32.0, "field along c": 217.0, "mean": 51.1}}, "LAK": {"equal_mean_free_paths": {"field along a": -60.1, "field along c": 92.8, "mean": -9.18}, "equal_relaxation_times": {"field along a": -19.2, "field along c": 250.0, "mean": 70.5}}, "HSE06": {"equal_mean_free_paths": {"field along a": -68.6, "field along c": 134.0, "mean": -1.16}, "equal_relaxation_times": {"field along a": -34.3, "field along c": 274.0, "mean": 68.3}}, "r²SCAN with spin–orbit coupling": {"equal_mean_free_paths": {"field along a": -125.0, "field along c": 75.2, "mean": -58.4}, "equal_relaxation_times": {"field along a": -101.0, "field along c": 139.0, "mean": -20.8}}}, "its_mean_for_equal_paths": {"sign": "All 5 methods with a value have it negative, though they share that assumption.", "range_across_methods_1e-10_m3_C": 57.2, "as_percent_of_their_mean_size": 280.0, "equal_times_give_the_opposite_sign_in": ["r²SCAN", "PBEsol", "LAK", "HSE06"]}, "from_that_mean": {"r²SCAN with spin–orbit coupling": {"sign": "as of electrons", "Hall_density_1e22_per_cm3": 0.107, "Hall_density_per_atom": 0.0271, "Hall_mobility_for_each_nm_of_path_cm2_V_s": 4.2}}, "by_band_in_r²SCAN_for_equal_paths": {"about": "The bands near the Fermi level, upwards in energy, but for those with next to no part. Two that a screw axis sticks together on a face of the zone count as one.", "bands": [{"percent_of_the_conductivity": 0.0, "part_of_the_mean_Hall_coefficient_1e-10_m3_C": 0.007}, {"percent_of_the_conductivity": 10.0, "part_of_the_mean_Hall_coefficient_1e-10_m3_C": 33.1}, {"percent_of_the_conductivity": 28.2, "part_of_the_mean_Hall_coefficient_1e-10_m3_C": 39.8}, {"percent_of_the_conductivity": 61.6, "part_of_the_mean_Hall_coefficient_1e-10_m3_C": -78.2}, {"percent_of_the_conductivity": 0.2, "part_of_the_mean_Hall_coefficient_1e-10_m3_C": -1.27}]}, "magnetoresistance": {"about": "The rise of the resistivity in a field, in % and to no finer than 0.001, for equal paths. It depends only on the field times the path. A mean is over fields and currents along x, y and z. These values have no lab check.", "transverse_mean": {"r²SCAN": {"100 T nm": 2.2, "1000 T nm": 110.0}, "PBEsol": {"100 T nm": 2.4, "1000 T nm": 110.0}, "LAK": {"100 T nm": 2.1, "1000 T nm": 110.0}, "HSE06": {"100 T nm": 2.0, "1000 T nm": 110.0}, "r²SCAN with spin–orbit coupling": {"100 T nm": 2.8, "1000 T nm": 120.0}}, "longitudinal_mean": {"r²SCAN": {"100 T nm": 0.6, "1000 T nm": 12.0}, "PBEsol": {"100 T nm": 0.57, "1000 T nm": 11.0}, "LAK": {"100 T nm": 0.58, "1000 T nm": 12.0}, "HSE06": {"100 T nm": 0.55, "1000 T nm": 12.0}, "r²SCAN with spin–orbit coupling": {"100 T nm": 0.89, "1000 T nm": 16.0}}, "in_r²SCAN_at_100_T_nm": {"field along x": {"current along x": 0.91, "current along y": 3.0, "current along z": 2.7}, "field along y": {"current along x": 3.0, "current along y": 0.9, "current along z": 2.7}, "field along z": {"current along x": 0.86, "current along y": 0.85, "current along z": 0.002}}}, "Fermi_surface": {"r²SCAN": {"rho_lambda_1e-16_ohm_m2": {"along a": 191.0, "along c": 67.3, "mean": 118.0}, "mean_speed_1e5_m_s": 4.74, "ballistic_conductance_1e15_S_m2": {"(0001)": 0.0885, "(10-10)": 0.0444, "(11-20)": 0.0438, "(10-11)": 0.0788}}, "PBEsol": {"rho_lambda_1e-16_ohm_m2": {"along a": 156.0, "along c": 58.9, "mean": 101.0}, "mean_speed_1e5_m_s": 4.15, "ballistic_conductance_1e15_S_m2": {"(0001)": 0.102, "(10-10)": 0.0536, "(11-20)": 0.0533, "(10-11)": 0.0914}}, "LAK": {"rho_lambda_1e-16_ohm_m2": {"along a": 170.0, "along c": 58.8, "mean": 104.0}, "mean_speed_1e5_m_s": 4.75, "ballistic_conductance_1e15_S_m2": {"(0001)": 0.101, "(10-10)": 0.0501, "(11-20)": 0.049, "(10-11)": 0.0897}}, "HSE06": {"rho_lambda_1e-16_ohm_m2": {"along a": 190.0, "along c": 68.6, "mean": 120.0}, "mean_speed_1e5_m_s": 5.52, "ballistic_conductance_1e15_S_m2": {"(0001)": 0.0872, "(10-10)": 0.0444, "(11-20)": 0.0438, "(10-11)": 0.0777}}, "r²SCAN with spin–orbit coupling": {"rho_lambda_1e-16_ohm_m2": {"along a": 199.0, "along c": 86.5, "mean": 139.0}, "mean_speed_1e5_m_s": 3.88, "ballistic_conductance_1e15_S_m2": {"(0001)": 0.0695, "(10-10)": 0.0409, "(11-20)": 0.0404, "(10-11)": 0.0648}}}, "at_0_K": {"Hall_coefficient_1e-10_m3_C": {"r²SCAN": {"equal_mean_free_paths": {"field along a": -73.3, "field along c": 141.0, "mean": -1.9}, "equal_relaxation_times": {"field along a": -32.3, "field along c": 300.0, "mean": 78.6}}, "PBEsol": {"equal_mean_free_paths": {"field along a": -72.4, "field along c": 61.3, "mean": -27.9}, "equal_relaxation_times": {"field along a": -32.3, "field along c": 231.0, "mean": 55.4}}, "LAK": {"equal_mean_free_paths": {"field along a": -60.7, "field along c": 120.0, "mean": -0.607}, "equal_relaxation_times": {"field along a": -19.1, "field along c": 265.0, "mean": 75.4}}, "HSE06": {"equal_mean_free_paths": {"field along a": -69.1, "field along c": 139.0, "mean": 0.352}, "equal_relaxation_times": {"field along a": -34.8, "field along c": 278.0, "mean": 69.6}}, "r²SCAN with spin–orbit coupling": {"equal_mean_free_paths": {"field along a": -149.0, "field along c": 78.6, "mean": -73.2}, "equal_relaxation_times": {"field along a": -118.0, "field along c": 146.0, "mean": -29.8}}}, "largest_change_of_a_component_with_finer_meshes_and_sheets_in_r²SCAN": {"equal_mean_free_paths": {"1e-10_m3_C": 0.34, "percent_of_the_largest_component": 0.2}, "equal_relaxation_times": {"1e-10_m3_C": 0.12, "percent_of_the_largest_component": 0.0}}}, "copper_calculated_likewise": {"Hall_coefficient_at_295_K_1e-10_m3_C": {"with_the_phonons'_scattering": {"r²SCAN": -0.399, "PBEsol": -0.389, "RPBE": -0.477}, "equal_mean_free_paths": {"r²SCAN": -0.357, "PBEsol": -0.358, "LAK": -0.35, "HSE06": -0.375}, "equal_relaxation_times": {"r²SCAN": -0.452, "PBEsol": -0.453, "LAK": -0.444, "HSE06": -0.472}}, "transverse_magnetoresistance_at_100_T_nm_percent": {"r²SCAN": 0.027, "PBEsol": 0.027, "LAK": 0.027, "HSE06": 0.028}}, "structure_in_r²SCAN": {"conventional_cell": {"lengths_A": [7.5425, 7.5425, 4.6267], "angles_deg": [90.0, 90.0, 120.0]}, "primitive_vectors_A": [[7.5425, 0.0, 0.0], [-3.7712, 6.532, 0.0], [0.0, 0.0, 4.6267]], "fractional_sites": [["Y", 0.4286, 0.0, 0.0], ["Y", 0.0, 0.4286, 0.0], ["Y", 0.5714, 0.5714, 0.0], ["Mg", 0.7571, 0.0, 0.5], ["Mg", 0.0, 0.7571, 0.5], ["Mg", 0.2429, 0.2429, 0.5], ["Tl", 0.0, 0.0, 0.0], ["Tl", 0.3333, 0.6667, 0.5], ["Tl", 0.6667, 0.3333, 0.5]]}, "notes_on_the_results": {"doubts": ["The mean Hall coefficient's sign depends on the scattering: r²SCAN's for equal paths is the opposite of that for equal times, and so may be wrong.", "In r²SCAN its bands' parts of the mean Hall coefficient for equal paths nearly cancel, so unequal scattering could change even its sign.", "In r²SCAN its ρλ differs 2.8-fold between directions, so a polycrystal's Hall coefficient can lie far from this mean."]}, "run_times": ["r²SCAN relaxation of the crystal, with a search for lower electronic states, in our DFT code (9 atoms): 75 s on 32 vCPUs (AMD EPYC).", "r²SCAN Fermi sheets at 295 K, with their orbits in a magnetic field, in our DFT code (9 atoms): 87 s on 16 vCPUs (AMD EPYC).", "r²SCAN Fermi sheets at 0 K, with their orbits in a magnetic field, in our DFT code, 2 runs (9 atoms): 17 to 48 s each on 16 vCPUs (AMD EPYC, Intel Xeon).", "PBEsol Fermi sheets at 295 K, with their orbits in a magnetic field, in our DFT code (9 atoms): 88 s on 16 vCPUs (Intel Xeon).", "PBEsol Fermi sheets at 0 K, with their orbits in a magnetic field, in our DFT code (9 atoms): 32 s on 16 vCPUs (Intel Xeon).", "LAK Fermi sheets at 295 K, with their orbits in a magnetic field, in our DFT code (9 atoms): 45 s on 16 vCPUs (AMD EPYC).", "LAK Fermi sheets at 0 K, with their orbits in a magnetic field, in our DFT code (9 atoms): 32 s on 16 vCPUs (Intel Xeon).", "HSE06 Fermi sheets at 295 K, with their orbits in a magnetic field, in our DFT code (9 atoms): 65 s on 16 vCPUs (Intel Xeon).", "HSE06 Fermi sheets at 0 K, with their orbits in a magnetic field, in our DFT code (9 atoms): 126 s on 16 vCPUs (Intel Xeon).", "r²SCAN with spin–orbit coupling Fermi sheets at 295 K, with their orbits in a magnetic field, in our DFT code (9 atoms): 383 s on 16 vCPUs (Intel Xeon).", "r²SCAN with spin–orbit coupling Fermi sheets at 0 K, with their orbits in a magnetic field, in our DFT code (9 atoms): 45 s on 16 vCPUs (AMD EPYC)."]}